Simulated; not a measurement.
{"series": "Selective deposition: GaMe₃ [trimethylgallium] on each surface", "what_changes": "the surface", "about": "These values are gathered from the members' own records, and the series may have further members that aren't given here. A pair of members is compared in the methods that have both. The methods disagree on it if two put it in opposite orders, each by more than any stated margin, and it's otherwise too close to tell if one is within that margin. Signs are counted likewise. A percentage is null where the mean size is within the margin. Agreement between methods doesn't show that they're right.", "quantities": [{"quantity": "the whole molecule's adsorption energy, in eV", "methods_and_checks": ["Plane-wave PAW DFT on slabs in the DFT code. Learned potentials proposed the structures, r²SCAN+rVV10 converged them, and any other method is a single point on those. Energies have no zero-point terms. The fastest of the searched reactions is taken for each member, by transition-state theory at 250 °C and 10 Pa, so its sort can change along the series. No rate can exceed the gas's collisions with a site. A star marks what is bound to the surface, and an amorphous face is one small patch, whose sites may not be typical. A product can fall back until its by-product leaves, or until a further step uses it up, which is assumed to take a second. An H atom that splits off an arriving molecule on a metal is assumed not to return. This method's transition states missed our check against measurements: r²SCAN+rVV10 put 18 of 19, mostly of small molecules on silicon and metals, lower against the gas than experiments do, and was off by 0.38 eV on average (76% of their mean size, or 3.7 decades in a rate at 250 °C), and rev-vdW-DF2 by 0.30 eV (59%). A second check judged r²SCAN+rVV10's mean errors by pass marks that we fixed beforehand. Its measurements are mostly of small molecules, and its desorptions mostly of weakly bound ones, near 200 K. The 55 free-energy barriers to desorption from metals were 22% off, mostly too high, which passes, but is no better than guessing one value for all (rev-vdW-DF2 was 30% off, mostly too low, and misses). Without Au and Ag r²SCAN+rVV10's error is 32%, which would miss. The 31 on bare oxides and graphite were 18% off, which passes (rev-vdW-DF2 was 29% off, and misses). The 20 prefactors of desorption were 1.5 decades off, mostly too high, which only just passes, but is no better than guessing one value for all. The 16 free-energy barriers to a first reaction on metals were 26% off, mostly too low, which misses (rev-vdW-DF2 was 26% off, mostly too low, and misses). The 14 free-energy barriers to a layer's decomposition on metals were 51% off, mostly too high, which misses, and is no better than guessing one value for all (rev-vdW-DF2 was 50% off, and misses). The worst was four times too high, in a perfect layer that left its fragments no free site, and 3 more layers gave no value. The 10 chances that a precursor reacts at a collision were 4.2 decades off, too high in 8, which misses, and is no better than guessing one value for all (rev-vdW-DF2 was 4.0 decades off, too high in 8, and misses). About half of those references are our estimates from the dose that saturates a face, whereas the calculation is for its best site. The 12 chances that H₂ or CH₄ reacts at a collision with a metal were 1.6 decades off, too high in 12, which passes (rev-vdW-DF2 was 1.0 decades off, too high in 10, and passes). The 43 full layers' densities were 27% off, which misses. On metals the outcome was right for 42 of 43 molecules that react on heating, and 18 of 27 that leave whole, which misses. Another 5 of its slowest cases hadn't ended. No rate was checked for a precursor of Mo, Ru or Hf, on a native oxide, or for any precursor on a layer. These are calculated steps on ideal slabs, and no forecast of whether or where a film grows, even where the methods agree. A rule that we built on such steps called 22 of 50 published cases of selective deposition rightly (44%), where always saying “no selectivity” gets 25."], "members": [{"member": "amorphous Al₂O₃ with 7.2 OH per nm²", "note": "One of the face's protons moved to, or well towards, another atom under the bound molecule. The binding includes that, and no barrier to it was searched for.", "r²SCAN+rVV10": -1.35, "rev-vdW-DF2": -1.08, "optB88-vdW": -1.25, "HSE06-D3(BJ)": -1.38, "ωB97M-V": -1.34}, {"member": "amorphous HfO₂ with 6.7 OH per nm²", "r²SCAN+rVV10": -1.16, "rev-vdW-DF2": -0.89, "optB88-vdW": -1.04, "HSE06-D3(BJ)": -1.23, "ωB97M-V": -1.13}, {"member": "amorphous SiO₂ with 4.1 OH per nm²", "r²SCAN+rVV10": -0.8, "rev-vdW-DF2": -0.57, "optB88-vdW": -0.76, "HSE06-D3(BJ)": -0.73, "ωB97M-V": -0.8}, {"member": "bare Mo(110)", "note": "The search for poses also met a reacted state (GaMe₃ → GaCH₃* + CH₃* + CH₃*) at about -3.8 eV in r²SCAN+rVV10, below the bound molecule and every product on the surface that is given. No path to it is given, so the molecule may be held more firmly than these values and rates suggest.", "r²SCAN+rVV10": -1.99, "rev-vdW-DF2": -1.65, "optB88-vdW": -1.59}, {"member": "bare TiN(100)", "r²SCAN+rVV10": -1.57, "rev-vdW-DF2": -1.22, "optB88-vdW": -1.33}], "agreement": {"margin": 0.03, "all methods": {"on_each_member's_sign": {"agree": 5, "disagree": 0}, "on_each_pair's_order": {"agree": 10, "disagree": 0}}, "rev-vdW-DF2 against r²SCAN+rVV10": {"on_each_member's_sign": {"agree": 5, "disagree": 0}, "on_each_pair's_order": {"agree": 10, "disagree": 0}, "mean_difference": 0.292, "mean_absolute_difference_as_percent_of_the_mean_size": 21.3, "mean_absolute_difference_in_changes_between_members_as_percent_of_their_mean_size": 11.1}, "optB88-vdW against r²SCAN+rVV10": {"on_each_member's_sign": {"agree": 5, "disagree": 0}, "on_each_pair's_order": {"agree": 10, "disagree": 0}, "mean_difference": 0.18, "mean_absolute_difference_as_percent_of_the_mean_size": 13.1, "mean_absolute_difference_in_changes_between_members_as_percent_of_their_mean_size": 30.8}, "HSE06-D3(BJ) against r²SCAN+rVV10": {"on_each_member's_sign": {"agree": 3, "disagree": 0}, "on_each_pair's_order": {"agree": 3, "disagree": 0}, "mean_difference": -0.01, "mean_absolute_difference_as_percent_of_the_mean_size": 5.1, "mean_absolute_difference_in_changes_between_members_as_percent_of_their_mean_size": 25.5}, "ωB97M-V against r²SCAN+rVV10": {"on_each_member's_sign": {"agree": 3, "disagree": 0}, "on_each_pair's_order": {"agree": 3, "disagree": 0}, "mean_difference": 0.0133, "mean_absolute_difference_as_percent_of_the_mean_size": 1.2, "mean_absolute_difference_in_changes_between_members_as_percent_of_their_mean_size": 5.5}}}, {"quantity": "the energy of the fastest reaction's top, from the reactants, in eV", "methods_and_checks": ["Plane-wave PAW DFT on slabs in the DFT code. Learned potentials proposed the structures, r²SCAN+rVV10 converged them, and any other method is a single point on those. Energies have no zero-point terms. The fastest of the searched reactions is taken for each member, by transition-state theory at 250 °C and 10 Pa, so its sort can change along the series. No rate can exceed the gas's collisions with a site. A star marks what is bound to the surface, and an amorphous face is one small patch, whose sites may not be typical. A product can fall back until its by-product leaves, or until a further step uses it up, which is assumed to take a second. An H atom that splits off an arriving molecule on a metal is assumed not to return. This method's transition states missed our check against measurements: r²SCAN+rVV10 put 18 of 19, mostly of small molecules on silicon and metals, lower against the gas than experiments do, and was off by 0.38 eV on average (76% of their mean size, or 3.7 decades in a rate at 250 °C), and rev-vdW-DF2 by 0.30 eV (59%). A second check judged r²SCAN+rVV10's mean errors by pass marks that we fixed beforehand. Its measurements are mostly of small molecules, and its desorptions mostly of weakly bound ones, near 200 K. The 55 free-energy barriers to desorption from metals were 22% off, mostly too high, which passes, but is no better than guessing one value for all (rev-vdW-DF2 was 30% off, mostly too low, and misses). Without Au and Ag r²SCAN+rVV10's error is 32%, which would miss. The 31 on bare oxides and graphite were 18% off, which passes (rev-vdW-DF2 was 29% off, and misses). The 20 prefactors of desorption were 1.5 decades off, mostly too high, which only just passes, but is no better than guessing one value for all. The 16 free-energy barriers to a first reaction on metals were 26% off, mostly too low, which misses (rev-vdW-DF2 was 26% off, mostly too low, and misses). The 14 free-energy barriers to a layer's decomposition on metals were 51% off, mostly too high, which misses, and is no better than guessing one value for all (rev-vdW-DF2 was 50% off, and misses). The worst was four times too high, in a perfect layer that left its fragments no free site, and 3 more layers gave no value. The 10 chances that a precursor reacts at a collision were 4.2 decades off, too high in 8, which misses, and is no better than guessing one value for all (rev-vdW-DF2 was 4.0 decades off, too high in 8, and misses). About half of those references are our estimates from the dose that saturates a face, whereas the calculation is for its best site. The 12 chances that H₂ or CH₄ reacts at a collision with a metal were 1.6 decades off, too high in 12, which passes (rev-vdW-DF2 was 1.0 decades off, too high in 10, and passes). The 43 full layers' densities were 27% off, which misses. On metals the outcome was right for 42 of 43 molecules that react on heating, and 18 of 27 that leave whole, which misses. Another 5 of its slowest cases hadn't ended. No rate was checked for a precursor of Mo, Ru or Hf, on a native oxide, or for any precursor on a layer. These are calculated steps on ideal slabs, and no forecast of whether or where a film grows, even where the methods agree. A rule that we built on such steps called 22 of 50 published cases of selective deposition rightly (44%), where always saying “no selectivity” gets 25."], "members": [{"member": "amorphous Al₂O₃ with 7.2 OH per nm²", "note": "O–H* + GaMe₃ → O–GaMe₂* + CH₄. One of the face's protons moved to, or well towards, another atom under the bound molecule. The binding includes that, and no barrier to it was searched for.", "r²SCAN+rVV10": -0.9, "rev-vdW-DF2": -0.67, "optB88-vdW": -0.85, "HSE06-D3(BJ)": -0.79, "ωB97M-V": -0.73}, {"member": "amorphous HfO₂ with 6.7 OH per nm²", "note": "O–H* + GaMe₃ → O–GaMe₂* + CH₄.", "r²SCAN+rVV10": -0.65, "rev-vdW-DF2": -0.43, "optB88-vdW": -0.51, "HSE06-D3(BJ)": -0.59, "ωB97M-V": -0.38}, {"member": "amorphous SiO₂ with 4.1 OH per nm²", "note": "O–H* + GaMe₃ → O–GaMe₂* + CH₄.", "r²SCAN+rVV10": -0.43, "rev-vdW-DF2": -0.33, "optB88-vdW": -0.48, "HSE06-D3(BJ)": -0.37, "ωB97M-V": -0.22}, {"member": "bare Mo(110)", "note": "GaMe₃ → GaMe₂* + Me*. A path with no barrier was found. The search for poses also met a reacted state (GaMe₃ → GaCH₃* + CH₃* + CH₃*) at about -3.8 eV in r²SCAN+rVV10, below the bound molecule and every product on the surface that is given. No path to it is given, so the molecule may be held more firmly than these values and rates suggest."}, {"member": "bare TiN(100)", "note": "GaMe₃ → C₃H₈Ga* + H*, by C–H scission, on the face's metal atoms. Another reaction is quicker, but mostly turns back (GaMe₃ → C₃H₈Ga* + H*, by C–H scission, with the H going to the face's N).", "r²SCAN+rVV10": 0.28, "rev-vdW-DF2": 0.63, "optB88-vdW": 0.51}], "agreement": {"margin": 0.03, "all methods": {"on_each_member's_sign": {"agree": 4, "disagree": 0}, "on_each_pair's_order": {"agree": 5, "disagree": 0, "too_close_to_tell": 1}}, "rev-vdW-DF2 against r²SCAN+rVV10": {"on_each_member's_sign": {"agree": 4, "disagree": 0}, "on_each_pair's_order": {"agree": 6, "disagree": 0}, "mean_difference": 0.225, "mean_absolute_difference_as_percent_of_the_mean_size": 39.8, "mean_absolute_difference_in_changes_between_members_as_percent_of_their_mean_size": 20.2}, "optB88-vdW against r²SCAN+rVV10": {"on_each_member's_sign": {"agree": 4, "disagree": 0}, "on_each_pair's_order": {"agree": 5, "disagree": 0, "too_close_to_tell": 1}, "mean_difference": 0.0925, "mean_absolute_difference_as_percent_of_the_mean_size": 20.8, "mean_absolute_difference_in_changes_between_members_as_percent_of_their_mean_size": 24.7}, "HSE06-D3(BJ) against r²SCAN+rVV10": {"on_each_member's_sign": {"agree": 3, "disagree": 0}, "on_each_pair's_order": {"agree": 3, "disagree": 0}, "mean_difference": 0.0767, "mean_absolute_difference_as_percent_of_the_mean_size": 11.6, "mean_absolute_difference_in_changes_between_members_as_percent_of_their_mean_size": 10.6}, "ωB97M-V against r²SCAN+rVV10": {"on_each_member's_sign": {"agree": 3, "disagree": 0}, "on_each_pair's_order": {"agree": 3, "disagree": 0}, "mean_difference": 0.217, "mean_absolute_difference_as_percent_of_the_mean_size": 32.8, "mean_absolute_difference_in_changes_between_members_as_percent_of_their_mean_size": 21.3}}}, {"quantity": "the fastest reaction's barrier from the bound molecule, in eV", "methods_and_checks": ["Plane-wave PAW DFT on slabs in the DFT code. Learned potentials proposed the structures, r²SCAN+rVV10 converged them, and any other method is a single point on those. Energies have no zero-point terms. The fastest of the searched reactions is taken for each member, by transition-state theory at 250 °C and 10 Pa, so its sort can change along the series. No rate can exceed the gas's collisions with a site. A star marks what is bound to the surface, and an amorphous face is one small patch, whose sites may not be typical. A product can fall back until its by-product leaves, or until a further step uses it up, which is assumed to take a second. An H atom that splits off an arriving molecule on a metal is assumed not to return. This method's transition states missed our check against measurements: r²SCAN+rVV10 put 18 of 19, mostly of small molecules on silicon and metals, lower against the gas than experiments do, and was off by 0.38 eV on average (76% of their mean size, or 3.7 decades in a rate at 250 °C), and rev-vdW-DF2 by 0.30 eV (59%). A second check judged r²SCAN+rVV10's mean errors by pass marks that we fixed beforehand. Its measurements are mostly of small molecules, and its desorptions mostly of weakly bound ones, near 200 K. The 55 free-energy barriers to desorption from metals were 22% off, mostly too high, which passes, but is no better than guessing one value for all (rev-vdW-DF2 was 30% off, mostly too low, and misses). Without Au and Ag r²SCAN+rVV10's error is 32%, which would miss. The 31 on bare oxides and graphite were 18% off, which passes (rev-vdW-DF2 was 29% off, and misses). The 20 prefactors of desorption were 1.5 decades off, mostly too high, which only just passes, but is no better than guessing one value for all. The 16 free-energy barriers to a first reaction on metals were 26% off, mostly too low, which misses (rev-vdW-DF2 was 26% off, mostly too low, and misses). The 14 free-energy barriers to a layer's decomposition on metals were 51% off, mostly too high, which misses, and is no better than guessing one value for all (rev-vdW-DF2 was 50% off, and misses). The worst was four times too high, in a perfect layer that left its fragments no free site, and 3 more layers gave no value. The 10 chances that a precursor reacts at a collision were 4.2 decades off, too high in 8, which misses, and is no better than guessing one value for all (rev-vdW-DF2 was 4.0 decades off, too high in 8, and misses). About half of those references are our estimates from the dose that saturates a face, whereas the calculation is for its best site. The 12 chances that H₂ or CH₄ reacts at a collision with a metal were 1.6 decades off, too high in 12, which passes (rev-vdW-DF2 was 1.0 decades off, too high in 10, and passes). The 43 full layers' densities were 27% off, which misses. On metals the outcome was right for 42 of 43 molecules that react on heating, and 18 of 27 that leave whole, which misses. Another 5 of its slowest cases hadn't ended. No rate was checked for a precursor of Mo, Ru or Hf, on a native oxide, or for any precursor on a layer. These are calculated steps on ideal slabs, and no forecast of whether or where a film grows, even where the methods agree. A rule that we built on such steps called 22 of 50 published cases of selective deposition rightly (44%), where always saying “no selectivity” gets 25."], "members": [{"member": "amorphous Al₂O₃ with 7.2 OH per nm²", "note": "O–H* + GaMe₃ → O–GaMe₂* + CH₄. One of the face's protons moved to, or well towards, another atom under the bound molecule. The binding includes that, and no barrier to it was searched for.", "r²SCAN+rVV10": 0.45, "rev-vdW-DF2": 0.41, "optB88-vdW": 0.4, "HSE06-D3(BJ)": 0.59, "ωB97M-V": 0.62}, {"member": "amorphous HfO₂ with 6.7 OH per nm²", "note": "O–H* + GaMe₃ → O–GaMe₂* + CH₄.", "r²SCAN+rVV10": 0.51, "rev-vdW-DF2": 0.45, "optB88-vdW": 0.53, "HSE06-D3(BJ)": 0.64, "ωB97M-V": 0.75}, {"member": "amorphous SiO₂ with 4.1 OH per nm²", "note": "O–H* + GaMe₃ → O–GaMe₂* + CH₄.", "r²SCAN+rVV10": 0.38, "rev-vdW-DF2": 0.25, "optB88-vdW": 0.28, "HSE06-D3(BJ)": 0.36, "ωB97M-V": 0.58}, {"member": "bare TiN(100)", "note": "GaMe₃ → C₃H₈Ga* + H*, by C–H scission, on the face's metal atoms. Another reaction is quicker, but mostly turns back (GaMe₃ → C₃H₈Ga* + H*, by C–H scission, with the H going to the face's N).", "r²SCAN+rVV10": 1.85, "rev-vdW-DF2": 1.84, "optB88-vdW": 1.83}], "agreement": {"margin": 0.03, "all methods": {"on_each_member's_sign": {"agree": 4, "disagree": 0}, "on_each_pair's_order": {"agree": 6, "disagree": 0}}, "rev-vdW-DF2 against r²SCAN+rVV10": {"on_each_member's_sign": {"agree": 4, "disagree": 0}, "on_each_pair's_order": {"agree": 6, "disagree": 0}, "mean_difference": -0.06, "mean_absolute_difference_as_percent_of_the_mean_size": 7.5, "mean_absolute_difference_in_changes_between_members_as_percent_of_their_mean_size": 8.5}, "optB88-vdW against r²SCAN+rVV10": {"on_each_member's_sign": {"agree": 4, "disagree": 0}, "on_each_pair's_order": {"agree": 6, "disagree": 0}, "mean_difference": -0.0375, "mean_absolute_difference_as_percent_of_the_mean_size": 6.0, "mean_absolute_difference_in_changes_between_members_as_percent_of_their_mean_size": 8.7}, "HSE06-D3(BJ) against r²SCAN+rVV10": {"on_each_member's_sign": {"agree": 3, "disagree": 0}, "on_each_pair's_order": {"agree": 3, "disagree": 0}, "mean_difference": 0.0833, "mean_absolute_difference_as_percent_of_the_mean_size": 21.6, "mean_absolute_difference_in_changes_between_members_as_percent_of_their_mean_size": 123.1}, "ωB97M-V against r²SCAN+rVV10": {"on_each_member's_sign": {"agree": 3, "disagree": 0}, "on_each_pair's_order": {"agree": 3, "disagree": 0}, "mean_difference": 0.203, "mean_absolute_difference_as_percent_of_the_mean_size": 45.5, "mean_absolute_difference_in_changes_between_members_as_percent_of_their_mean_size": 53.8}}}, {"quantity": "the fastest reaction's effective free-energy barrier G at 250 °C and 10 Pa, in eV, such that its rate for a site is (kT/h) exp(−G/kT)", "methods_and_checks": ["Plane-wave PAW DFT on slabs in the DFT code. Learned potentials proposed the structures, r²SCAN+rVV10 converged them, and any other method is a single point on those. Energies have no zero-point terms. The fastest of the searched reactions is taken for each member, by transition-state theory at 250 °C and 10 Pa, so its sort can change along the series. No rate can exceed the gas's collisions with a site. A star marks what is bound to the surface, and an amorphous face is one small patch, whose sites may not be typical. A product can fall back until its by-product leaves, or until a further step uses it up, which is assumed to take a second. An H atom that splits off an arriving molecule on a metal is assumed not to return. This method's transition states missed our check against measurements: r²SCAN+rVV10 put 18 of 19, mostly of small molecules on silicon and metals, lower against the gas than experiments do, and was off by 0.38 eV on average (76% of their mean size, or 3.7 decades in a rate at 250 °C), and rev-vdW-DF2 by 0.30 eV (59%). A second check judged r²SCAN+rVV10's mean errors by pass marks that we fixed beforehand. Its measurements are mostly of small molecules, and its desorptions mostly of weakly bound ones, near 200 K. The 55 free-energy barriers to desorption from metals were 22% off, mostly too high, which passes, but is no better than guessing one value for all (rev-vdW-DF2 was 30% off, mostly too low, and misses). Without Au and Ag r²SCAN+rVV10's error is 32%, which would miss. The 31 on bare oxides and graphite were 18% off, which passes (rev-vdW-DF2 was 29% off, and misses). The 20 prefactors of desorption were 1.5 decades off, mostly too high, which only just passes, but is no better than guessing one value for all. The 16 free-energy barriers to a first reaction on metals were 26% off, mostly too low, which misses (rev-vdW-DF2 was 26% off, mostly too low, and misses). The 14 free-energy barriers to a layer's decomposition on metals were 51% off, mostly too high, which misses, and is no better than guessing one value for all (rev-vdW-DF2 was 50% off, and misses). The worst was four times too high, in a perfect layer that left its fragments no free site, and 3 more layers gave no value. The 10 chances that a precursor reacts at a collision were 4.2 decades off, too high in 8, which misses, and is no better than guessing one value for all (rev-vdW-DF2 was 4.0 decades off, too high in 8, and misses). About half of those references are our estimates from the dose that saturates a face, whereas the calculation is for its best site. The 12 chances that H₂ or CH₄ reacts at a collision with a metal were 1.6 decades off, too high in 12, which passes (rev-vdW-DF2 was 1.0 decades off, too high in 10, and passes). The 43 full layers' densities were 27% off, which misses. On metals the outcome was right for 42 of 43 molecules that react on heating, and 18 of 27 that leave whole, which misses. Another 5 of its slowest cases hadn't ended. No rate was checked for a precursor of Mo, Ru or Hf, on a native oxide, or for any precursor on a layer. These are calculated steps on ideal slabs, and no forecast of whether or where a film grows, even where the methods agree. A rule that we built on such steps called 22 of 50 published cases of selective deposition rightly (44%), where always saying “no selectivity” gets 25."], "members": [{"member": "amorphous Al₂O₃ with 7.2 OH per nm²", "note": "O–H* + GaMe₃ → O–GaMe₂* + CH₄. In r²SCAN+rVV10 that rate is 10^4.3 s⁻¹. One of the face's protons moved to, or well towards, another atom under the bound molecule. The binding includes that, and no barrier to it was searched for.", "r²SCAN+rVV10": 0.9, "rev-vdW-DF2": 0.91, "optB88-vdW": 0.9, "HSE06-D3(BJ)": 0.9, "ωB97M-V": 0.91}, {"member": "amorphous HfO₂ with 6.7 OH per nm²", "note": "O–H* + GaMe₃ → O–GaMe₂* + CH₄. In r²SCAN+rVV10 that rate is 10^4.2 s⁻¹.", "r²SCAN+rVV10": 0.92, "rev-vdW-DF2": 1.09, "optB88-vdW": 1.01, "HSE06-D3(BJ)": 0.95, "ωB97M-V": 1.14}, {"member": "amorphous SiO₂ with 4.1 OH per nm²", "note": "O–H* + GaMe₃ → O–GaMe₂* + CH₄. In r²SCAN+rVV10 that rate is 10^3.2 s⁻¹.", "r²SCAN+rVV10": 1.02, "rev-vdW-DF2": 1.12, "optB88-vdW": 0.98, "HSE06-D3(BJ)": 1.07, "ωB97M-V": 1.23}, {"member": "bare Mo(110)", "note": "GaMe₃ → GaMe₂* + Me*. A path with no barrier was found. In r²SCAN+rVV10 that rate is 10^4.3 s⁻¹. The search for poses also met a reacted state (GaMe₃ → GaCH₃* + CH₃* + CH₃*) at about -3.8 eV in r²SCAN+rVV10, below the bound molecule and every product on the surface that is given. No path to it is given, so the molecule may be held more firmly than these values and rates suggest.", "r²SCAN+rVV10": 0.9, "rev-vdW-DF2": 0.9, "optB88-vdW": 0.9}, {"member": "bare TiN(100)", "note": "GaMe₃ → C₃H₈Ga* + H*, by C–H scission, on the face's metal atoms. Another reaction is quicker, but mostly turns back (GaMe₃ → C₃H₈Ga* + H*, by C–H scission, with the H going to the face's N). No value is given, since a reaction is crossed far faster than any lasts, so that the rate would rest on what happens next."}], "agreement": {"margin": 0.05, "all methods": {"on_each_member's_sign": {"agree": 4, "disagree": 0}, "on_each_pair's_order": {"agree": 2, "disagree": 0, "too_close_to_tell": 4}}, "rev-vdW-DF2 against r²SCAN+rVV10": {"on_each_member's_sign": {"agree": 4, "disagree": 0}, "on_each_pair's_order": {"agree": 2, "disagree": 0, "too_close_to_tell": 4}, "mean_difference": 0.07, "mean_absolute_difference_as_percent_of_the_mean_size": 7.5, "mean_absolute_difference_in_changes_between_members_as_percent_of_their_mean_size": 157.9}, "optB88-vdW against r²SCAN+rVV10": {"on_each_member's_sign": {"agree": 4, "disagree": 0}, "on_each_pair's_order": {"agree": 2, "disagree": 0, "too_close_to_tell": 4}, "mean_difference": 0.0125, "mean_absolute_difference_as_percent_of_the_mean_size": 3.5, "mean_absolute_difference_in_changes_between_members_as_percent_of_their_mean_size": 102.6}, "HSE06-D3(BJ) against r²SCAN+rVV10": {"on_each_member's_sign": {"agree": 3, "disagree": 0}, "on_each_pair's_order": {"agree": 2, "disagree": 0, "too_close_to_tell": 1}, "mean_difference": 0.0267, "mean_absolute_difference_as_percent_of_the_mean_size": 2.8, "mean_absolute_difference_in_changes_between_members_as_percent_of_their_mean_size": 41.7}, "ωB97M-V against r²SCAN+rVV10": {"on_each_member's_sign": {"agree": 3, "disagree": 0}, "on_each_pair's_order": {"agree": 2, "disagree": 0, "too_close_to_tell": 1}, "mean_difference": 0.147, "mean_absolute_difference_as_percent_of_the_mean_size": 15.5, "mean_absolute_difference_in_changes_between_members_as_percent_of_their_mean_size": 175.0}}}]}